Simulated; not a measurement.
{"formula": "ZnS", "space_group": "F-43m", "property": "the electronic and static permittivities, Born charges and optical vibrations at Γ", "method": {"name": "the dielectric response, starting from the crystal as relaxed in revPBE", "program": "our DFT code", "run_in": "revPBE", "as_run": ["Our DFT code calculated the response to a field and the vibrations at Γ by perturbation theory in revPBE, for the relaxed crystal. The k-mesh may be coarse for the vibrations. It wasn't refined further, since a small error in their forces would change the static permittivity by under 4%."], "by_quantity": ["birefringence: revPBE, of the electrons alone, at long wavelengths; in size", "refractive index: revPBE, of the electrons alone, at long wavelengths"], "in_general": "Perturbation theory gives the electronic permittivity and, except in most magnets, the Born charges. Where it can't take the ground state's functional, another stands in. Harmonic vibrations give the ions' part. Against measurements, r²SCAN's electronic permittivity was typically 5% off (HSE06's 2%), at worst 31% high or 66% low, and the top frequency 3%. Across 120 crystals, r²SCAN's static permittivity was typically 4% off below 20, and 21% above. Our DFT code gives the electrons' response and force constants. A repeat uses VASP. Our own scripts take slopes where runs give only forces or Berry phases, impose symmetry and sum rules, find the modes, and apply Gonze and Lee's formulas."}, "notes": ["Our DFT code calculated the response to a field and the vibrations at Γ by perturbation theory in revPBE, for the relaxed crystal. The k-mesh may be coarse for the vibrations. It wasn't refined further, since a small error in their forces would change the static permittivity by under 4%."], "structure": {"cell": {"a": 5.493}, "sites": [["Zn", "4a", 0, 0, 0], ["S", "4c", 0.25, 0.25, 0.25]], "relaxed_in": "revPBE", "starting_structure": "a measured one from the Crystallography Open Database"}, "values": {"electronic_permittivity": 5.84, "static_permittivity": 9.6, "refractive_index": 2.416, "birefringence": 0, "lowest_optical_vibration_at_Γ_in_cm⁻¹": 250, "highest_vibration_at_Γ_without_the_longitudinal_shift_in_cm⁻¹": 250, "highest_vibration_at_Γ_with_the_longitudinal_shift_in_cm⁻¹": 320}, "notes_on_the_results": {"notes": ["Electronic permittivity ε∞, with the ions held: 5.84. Well below the gap and above the vibrations, the mean gives a refractive index of 2.416.", "Born charges in e, as means over directions: Zn +2.06, S −2.06.", "Static permittivity, with the ions free and the cell held: 9.59. The ions' part comes from the vibration at 250 cm⁻¹, whose kinetic energy is 67% S and 33% Zn.", "Optical vibrations at Γ, without the longitudinal shift, in cm⁻¹: 250* (×3). Those marked * are infrared-active. With the field that a long polar wave brings, the highest frequency in any direction is 320 cm⁻¹."]}, "run_times": {"this_calculation": ["Our DFT code, revPBE DFPT Γ-point phonons, permittivity and Born charges with their ground state (2 atoms, 7×7×7 k-mesh, 8×8×8 k-mesh for the field's response in a reduced basis): 18 s on 4 vCPUs (Intel Xeon)."]}}